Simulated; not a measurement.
{"formula": "Ga3AlP4", "space_group": "P-43m", "property": "a dopant's or impurity's charge states, levels and formation energy", "of": {"defect": "Cu on Ga's site"}, "series": ["Guests on Ga's site in Ga3AlP4 (P-43m)", "Cu on Ga's site in different crystals"], "results": {"r²SCAN": {"method": {"name": "r²SCAN supercell at one k-point, searched from several starting structures in PBEsol, corrected for its size, and set against HSE06's band edges, with the energies of the states that are stable or nearly so from a larger supercell of 96 atoms", "program": "VASP 6.6.1 for the supercells and the alignment of the band edges, and our DFT code for the host's permittivities, gap in HSE06 and competing phases, with our own scripts for the search, the relaxations and the size correction", "known_error": "As it's run here, against 45 measured levels of 3d metals on a site (19 in Si or Ge), this method was 0.21 eV off on average, or 17% of the gap (101% at worst), and mostly too high, where guessing mid-gap is 24% off. Any that it didn't find in the gap (8) count as at its edge. That missed our pass mark, since it often mistook the change from one guest to another. As it's run here, 30 levels of 3d metals were 0.19 eV from measured ones on average, or 22% of their mean depth, and mostly too high. Any that it didn't find in the gap (1) count as at its edge. The tests of the method as it's run here weren't blind: the calculation, and our rules for which values count, were refined after results on those cases had been seen, though nothing was fitted to them. With earlier builds and no larger supercell, a blind test passed our mark on 28 levels of Ti to Cu, nearly all in tetrahedral semiconductors, whose depths were 0.18 eV from measured ones on average (21% of the mean depth), though both in gaps of over 3.5 eV were 0.8 eV too high. Localised holes have come out as much as 0.8 eV too deep, which for Zn in Ga₂O₃ was 108% of the measured depth. Formation energies were checked only for 8 interstitial 3d metals in Si, and were 0.43 eV (16%) from measured ones on average, and mostly too low.", "formation_energies": "They are VASP's, all lowered by 0.01 eV, which is our DFT code's difference from it on single points at a charge of −2, each with its own elements. That is because VASP's PAW files here are lighter."}, "values": {"host_band_gap_in_HSE06_eV": 2.29, "stable_charges": [0, -1, -2], "transition_levels": [{"charges": "0/-1", "above_valence_band_eV": null, "below_conduction_band_eV": null}, {"charges": "-1/-2", "rests_on": "the carrier's orbital in the distorted cell without it, which avoids self-interaction", "above_valence_band_eV": 1.15, "below_conduction_band_eV": 1.14, "kind": "hole localised at the defect"}], "formation_energy_with_fermi_level_at_valence_band_top_eV": {"+1": 2.01, "0": 1.64, "-1": 2.17, "-2": 3.32}, "formation_energy_with_fermi_level_in_mid_gap_eV": 1.02, "growth_for_these_energies": {"favours_the_defect": "most", "chemical_potentials_from_elements_at_0_K_eV": {"Cu": -0.08, "Ga": -0.84}, "in_equilibrium_with": ["solid Cu₂P from Alexandria", "solid CuP₂ from the Materials Project", "solid GaP from the Materials Project"]}, "unpaired_electrons": {"0": null, "-1": 1, "-2": 0}}, "bader_charges": {"method": "Bader's partition of r²SCAN's density in our DFT code, on VASP's structures and spins, in units of e. They are usually much smaller than formal charges.", "by_the_cell's_charge": {"0": {"guest": 0.38, "atom_that_it_replaces": 0.92, "nearest_neighbours": [{"element": "P", "count": 4, "mean_charge": -1.12, "in_the_perfect_crystal": -1.24}]}, "−2": {"guest": 0.26, "atom_that_it_replaces": 0.92, "nearest_neighbours": [{"element": "P", "count": 4, "mean_charge": -1.24, "in_the_perfect_crystal": -1.24}]}}}, "second_code": {"method": "Our DFT code repeated the stable states in r²SCAN as single points on VASP's structures and spins, with its own PAW files and its own energies of the elements. It then searched each for a lower electronic state, with the spin free and the atoms held. The structures, the band edges, any change in a larger supercell and any hydrogen-like estimate are taken from the first calculation, so those aren't checked. For a localised carrier only the closed shell at its structure was repeated, since its energy is taken from that.", "levels_above_valence_band": {"(−1/−2)": {"VASP_eV": 1.15, "dft_eV": 1.15, "difference_as_percent_of_the_gap": -0.2}}, "formation_energy_from_the_elements_in_mid_gap": {"VASP_eV": 1.79, "dft_eV": 1.78, "difference_as_percent": -0.6}, "search_by_charge": {"0": "It found no state more than 0.05 eV lower.", "−2": "It found no state more than 0.05 eV lower."}}}, "HSE06": {"method": {"name": "HSE06 supercell at one k-point, with the atoms relaxed from where r²SCAN left them after a search in PBEsol, and corrected for its size, with r²SCAN's changes of energy in a larger supercell of 96 atoms", "program": "Our DFT code, after the semilocal runs in VASP 6.6.1, with our own scripts for the search, the relaxations and the size correction", "known_error": "As it's run here, against 45 measured levels of 3d metals on a site (19 in Si or Ge), this method was 0.18 eV off on average, or 16% of the gap (101% at worst), where guessing mid-gap is 24% off. Any that it didn't find in the gap (7) count as at its edge. That missed our pass mark, since it often mistook the change from one guest to another. As it's run here, 30 levels of 3d metals were 0.18 eV from measured ones on average, or 21% of their mean depth. Any that it didn't find in the gap (5) count as at its edge. The tests of the method as it's run here weren't blind: the calculation, and our rules for which values count, were refined after results on those cases had been seen, though nothing was fitted to them. It usually binds a localised hole less deeply than the study in r²SCAN does."}, "values": {"host_band_gap_eV": 2.29, "stable_charges": [0, -1, -2], "transition_levels": [{"charges": "0/-1", "above_valence_band_eV": 0.47, "below_conduction_band_eV": 1.81}, {"charges": "-1/-2", "above_valence_band_eV": 0.99, "below_conduction_band_eV": 1.29}]}}, "DD-RSH-CAM": {"method": {"name": "DD-RSH-CAM supercell at one k-point, with the atoms relaxed from where r²SCAN left them after a search in PBEsol, and corrected for its size, with r²SCAN's changes of energy in a larger supercell of 96 atoms", "program": "Our DFT code, after the semilocal runs in VASP 6.6.1, with our own scripts for the search, the relaxations and the size correction", "known_error": "As it's run here, against 42 measured levels of 3d metals on a site (19 in Si or Ge), this method was 0.23 eV off on average, or 19% of the gap (89% at worst), where guessing mid-gap is 24% off. Any that it didn't find in the gap (7) count as at its edge. That missed our pass mark, since it often mistook the change from one guest to another. It gave no value for 3 more. As it's run here, 27 levels of 3d metals were 0.44 eV from measured ones on average, or 51% of their mean depth. We count that as a miss. Any that it didn't find in the gap (7) count as at its edge. It gave no value for 3 more, which may be the harder ones. The tests of the method as it's run here weren't blind: the calculation, and our rules for which values count, were refined after results on those cases had been seen, though nothing was fitted to them. Localised holes have come out over 1 eV too deep, which for Li in MgO is over 150% of the measured depth."}, "values": {"stable_charges": null, "transition_levels": null}}}, "formation_energy_from_the_elements_in_mid_gap": {"about": "The guest comes from its element at 0 K, and any atom that it replaces returns to its own, so no compound limits their chemical potentials. The Fermi level is in the middle of HSE06's gap, and each method has its own lowest charge there. The elements have r²SCAN's structures and magnetic orders in each method, but for weak moments and moves worth under 0.05 eV, and any change that r²SCAN found in a larger supercell is added in each. Unless it's noted otherwise, the r²SCAN and rev-vdW-DF2 values are VASP's, shifted by our DFT code's difference from it on single points in r²SCAN. The HSE06 value comes from the same code and supercells as its levels, with no dispersion forces. The rev-vdW-DF2 value comes from single points in VASP on r²SCAN's structures and spins, at each charge within 0.5 eV of the lowest in r²SCAN. HSE06's and rev-vdW-DF2's formation energies haven't been checked against measurements. The charge in mid-gap is −1 in r²SCAN, −2 in HSE06.", "r²SCAN": {"program": "VASP, shifted towards our DFT code", "charge": -1, "energy_eV": 1.78}, "HSE06": {"program": "our DFT code", "charge": -2, "energy_eV": 1.83, "by_charge_with_fermi_level_at_valence_band_top_eV": {"0": 2.64, "−1": 3.12, "−2": 4.11}}, "rev-vdW-DF2": {"no_value": "In r²SCAN the state in mid-gap has a localised carrier that this functional isn't expected to hold, so it wasn't run."}, "agreement": {"on_the_sign": "they agree", "spread_eV": 0.05, "spread_as_percent_of_the_mean_size": 3}}, "explaining_quantities": {"about": "These are for the first supercell, and the charges that came out stable, except those whose energy is only an estimate. Each functional relaxes from the last one's structure, and stops once it's predicted to gain under 8 meV more (16 in r²SCAN, after its first step), so distances may be a few hundredths of an Å off its own minimum, or still the last one's. One k-point can split bonds that should be equal, by as much as 6% for a soft centre in a narrow gap, and so a splitting of that size doesn't show a real distortion. A guest's move off its site may be false too. Orbitals are Kohn–Sham ones at the supercell's one k-point, which misses the band edges, and count from that functional's own valence-band top with no correction for the cell's charge, so they aren't transition levels. The nearest atoms needn't all be bonded.", "host_band_edges_on_r²SCAN's_structure_with_the_mean_potentials_aligned": {"r²SCAN": {"valence_band_top_eV": 0.0, "conduction_band_bottom_eV": 1.89}, "HSE06": {"valence_band_top_eV": -0.26, "conduction_band_bottom_eV": 2.03}}, "host_static_permittivity_in_r²SCAN_principal_values": [10.9, 10.9, 10.9], "r²SCAN": {"moments_and_shares": "within VASP's atomic spheres", "nearest_atoms_of_the_replaced_atom_Å": {"P": [2.36, 2.36, 2.36, 2.36]}, "by_charge": {"0": {"is_settled": false, "nearest_atoms_Å": {"P": [2.27, 2.28, 2.33, 2.34]}, "guest_off_its_site_Å": 0.08, "largest_move_of_a_host_atom_Å": 0.09, "the_cell's_moment_μB": 2, "moment_on_the_guest_μB": 0.4, "highest_filled_orbital": {"eV": -0.26, "percent_on_the_guest": 28}, "lowest_empty_orbital": {"eV": 0.07, "percent_on_the_guest": 32}}, "-1": {"nearest_atoms_Å": {"P": [2.3, 2.31, 2.31, 2.31]}, "guest_off_its_site_Å": 0.0, "largest_move_of_a_host_atom_Å": 0.09, "percent_of_the_trapped_carrier_on_the_guest": 52}, "-2": {"nearest_atoms_Å": {"P": [2.28, 2.28, 2.28, 2.28]}, "guest_off_its_site_Å": 0.01, "largest_move_of_a_host_atom_Å": 0.09, "the_cell's_moment_μB": 0, "highest_filled_orbital": {"eV": 0.37, "percent_on_the_guest": 51}, "lowest_empty_orbital": {"eV": 2.23, "percent_on_the_guest": 2}}}}, "HSE06": {"moments_and_shares": "Hirshfeld's and Voronoi's, in our DFT code", "nearest_atoms_of_the_replaced_atom_Å": {"P": [2.36, 2.36, 2.36, 2.36]}, "by_charge": {"0": {"nearest_atoms_Å": {"P": [2.28, 2.29, 2.35, 2.35]}, "guest_off_its_site_Å": 0.1, "largest_move_of_a_host_atom_Å": 0.1, "the_cell's_moment_μB": 2, "moment_on_the_guest_μB": 0.46, "highest_filled_orbital": {"eV": -0.35, "percent_on_the_guest": 13}, "lowest_empty_orbital": {"eV": 0.47, "percent_on_the_guest": 21}}, "-1": {"no_atom_moved_in_this_functional": true, "nearest_atoms_Å": {"P": [2.3, 2.31, 2.31, 2.31]}, "guest_off_its_site_Å": 0.0, "largest_move_of_a_host_atom_Å": 0.09, "the_cell's_moment_μB": 1, "moment_on_the_guest_μB": 0.35, "highest_filled_orbital": {"eV": -0.14, "percent_on_the_guest": 15}, "lowest_empty_orbital": {"eV": 0.82, "percent_on_the_guest": 33}}, "-2": {"nearest_atoms_Å": {"P": [2.29, 2.29, 2.3, 2.3]}, "guest_off_its_site_Å": 0.0, "largest_move_of_a_host_atom_Å": 0.08, "the_cell's_moment_μB": 0, "highest_filled_orbital": {"eV": 0.18, "percent_on_the_guest": 25}, "lowest_empty_orbital": {"eV": 2.65, "percent_on_the_guest": 1}}}}, "DD-RSH-CAM": {"moments_and_shares": "Hirshfeld's and Voronoi's, in our DFT code", "nearest_atoms_of_the_replaced_atom_Å": {"P": [2.37, 2.37, 2.37, 2.37]}, "by_charge": {"0": {"is_settled": false, "nearest_atoms_Å": {"P": [2.32, 2.33, 2.35, 2.56]}, "guest_off_its_site_Å": 0.14, "largest_move_of_a_host_atom_Å": 0.07, "the_cell's_moment_μB": 2, "moment_on_the_guest_μB": 0.89, "highest_filled_orbital": {"eV": -0.53, "percent_on_the_guest": 3}, "lowest_empty_orbital": {"eV": 0.35, "percent_on_the_guest": 9}}, "-1": {"is_settled": false, "nearest_atoms_Å": {"P": [2.36, 2.36, 2.37, 2.37]}, "guest_off_its_site_Å": 0.01, "largest_move_of_a_host_atom_Å": 0.05, "the_cell's_moment_μB": 1, "moment_on_the_guest_μB": 0.85, "highest_filled_orbital": {"eV": -0.37, "percent_on_the_guest": 6}, "lowest_empty_orbital": {"eV": 2.6, "percent_on_the_guest": 55}}, "-2": {"is_settled": false, "nearest_atoms_Å": {"P": [2.3, 2.31, 2.31, 2.31]}, "guest_off_its_site_Å": 0.0, "largest_move_of_a_host_atom_Å": 0.08, "the_cell's_moment_μB": 0, "highest_filled_orbital": {"eV": 0.11, "percent_on_the_guest": 17}, "lowest_empty_orbital": {"eV": 2.77, "percent_on_the_guest": 1}}}}}, "structure": {"host": {"relaxed_in": "r²SCAN", "relaxed_by": "our DFT code", "cell": {"a": 5.459}, "sites": [["Ga", "3c", 0, 0.5, 0.5], ["Al", "1a", 0, 0, 0], ["P", "4e", 0.25, 0.25, 0.25]], "starting_structure": "an ordered model of a disordered alloy, made by putting other elements into a structure from the Materials Project or the Crystallography Open Database and relaxing it with the learned potential PET-OMat"}, "defect_in_r²SCAN": {"supercell_vectors_Å": [[-5.459, -5.459, 5.459], [-5.459, 5.459, 5.459], [-5.459, 0.0, -10.919]], "the_16_nearest_atoms_from_the_guest_by_charge_Å": {"0, not settled": [["P", 1.38, -1.2, -1.34], ["P", -1.39, -1.19, 1.36], ["P", -1.34, 1.4, -1.29], ["P", 1.32, 1.4, 1.32], ["Al", 0.01, -2.6, -2.69], ["Al", -0.01, -2.6, 2.71], ["Ga", 2.72, -2.62, -0.01], ["Ga", -2.73, -2.61, 0.02], ["Ga", -2.73, 0.07, -2.7], ["Ga", 2.71, 0.07, 2.72], ["Al", 0.0, 2.78, -2.69], ["Ga", 2.74, 0.07, -2.74], ["Al", -0.02, 2.78, 2.71], ["Ga", 2.71, 2.79, -0.01], ["Ga", -2.76, 0.08, 2.75], ["Ga", -2.73, 2.79, 0.02]], "-1": [["P", 1.35, -1.28, -1.35], ["P", -1.36, 1.28, -1.35], ["P", 1.35, 1.28, 1.37], ["P", -1.35, -1.28, 1.36], ["Ga", 2.69, 2.67, 0.02], ["Al", -0.02, 2.68, -2.7], ["Ga", -2.7, 2.68, -0.02], ["Ga", -2.71, -2.68, 0.04], ["Ga", 2.7, -2.68, -0.03], ["Al", 0.02, -2.68, -2.7], ["Al", 0.01, 2.68, 2.71], ["Al", -0.03, -2.68, 2.71], ["Ga", -2.74, 0.02, -2.74], ["Ga", 2.74, 0.02, 2.74], ["Ga", 2.75, -0.03, -2.74], ["Ga", -2.75, -0.03, 2.74]], "-2": [["P", 1.31, -1.32, -1.32], ["P", -1.31, -1.32, 1.32], ["P", -1.31, 1.32, -1.32], ["P", 1.31, 1.32, 1.32], ["Ga", -2.69, 0.05, -2.69], ["Ga", 2.69, 2.7, 0.04], ["Ga", -2.69, 2.7, -0.04], ["Ga", 2.69, 0.05, 2.69], ["Ga", 2.7, -0.05, -2.7], ["Al", -0.03, 2.71, -2.69], ["Ga", -2.7, -0.05, 2.7], ["Al", 0.03, 2.7, 2.7], ["Ga", 2.7, -2.7, -0.06], ["Ga", -2.7, -2.7, 0.06], ["Al", 0.05, -2.7, -2.7], ["Al", -0.05, -2.7, 2.71]]}}}, "notes": {"on all the methods": ["Charges from +4 to −4 were calculated, in a supercell of 48 atoms whose images lie 9.5 Å apart. There, at one mean-value k-point, away from Γ, VASP relaxed 58 defect structures with PBEsol, and then, with r²SCAN, the best at each charge that the defect held. A relaxation stops, often at its first step in the second functional, once it is predicted to gain under 4 meV more in the first or 8 meV in the second (16 after its first step), and that gain is counted. One that runs out of steps may have up to 50 meV left. The size correction (after Kumagai and Oba) uses a static permittivity of 10.9. Of the structures in PBEsol, 24 began from random distortions, at charges of +1, 0, −1 and −2. Where PBEsol left other forms near the best there, the lowest few were relaxed in r²SCAN too. That stage found no clearly lower state that is counted.", "Every value leaves out spin–orbit coupling, which in r²SCAN narrows the host's gap by 0.02 eV (1%).", "The host was relaxed with its symmetry kept. On a coarser k-mesh that both codes took, VASP's gap with the supercell's PAW files differs from our DFT code's in HSE06 by +0.000 eV (+0.0%), and in DD-RSH-CAM by +0.007 eV (+0.3%).", "DD-RSH-CAM's share of exact exchange comes from the electronic permittivity in r²SCAN, and wasn't made self-consistent. Fitted to the screening in the random-phase approximation on r²SCAN's bands, its inverse range is 1.25 Å⁻¹.", "The search can still miss a lower structure. In 91 settled defects of a random sample, twelve further random starting structures at each charge that they held lowered the least energy at some Fermi level by over 0.1 eV in 11, in r²SCAN's first supercell. The median of those falls was 0.4 eV (17% of the gap), and the largest 1.9 eV. Counting unstable charges too, 27 of 424 states fell by over 0.1 eV. This record's values include no such further random structures.", "To scale any error here, 0.1 eV is 4.4% of this crystal's gap in HSE06. The tests and other runs of ours that the methods' notes cite mostly used earlier builds of the programs."], "on r²SCAN": ["Aligned by the mean electrostatic potential, HSE06's valence-band top lies 0.26 eV below r²SCAN's, and its conduction-band bottom 0.14 eV above r²SCAN's, whose gap is 1.89 eV with the supercell's settings. Unless it is said below, a deep level stays put while those edges move, so its depth changes by that edge's shift.", "With r²SCAN, VASP also relaxed the states that are stable or nearly so in a larger supercell, of 96 atoms whose images lie 13.4 Å apart, and corrected them likewise. That changed their energies by −0.31 eV at 0, −0.15 eV at −1, −0.11 eV at −1 with the hole trapped and −0.04 eV at −2. The results include those changes, while the structures and the relaxation that follows a capture are the first cell's. Any other charge takes the change of the nearest one that was repeated without a trapped carrier. Counting from the valence-band top, the first cell alone gave (0/−1) unsettled at 0.33 eV; (−1/−2) at 1.08 eV.", "The level (0/−1) isn't settled, since if the localised hole comes out too deep, it comes out too near the valence band. The crossing (0/−2) doesn't depend on that, and lies 0.84 eV above the valence-band top. At the level (−1/−2) the hole is localised on a single Cu (one with 4 P neighbours). Its energy is taken from the orbital that it empties, in the distorted cell with that orbital filled, since r²SCAN would spread it out, and moves with the valence-band top from r²SCAN to HSE06. No positive state was found to be stable in the gap (though the crossing (+1/0) lies only 0.37 eV inside the valence band).", "At a charge of −2, it has 4 P at 2.28 Å, where Ga had 4 P at 2.36 Å. At a charge of 0, with two unpaired electrons and 60% of the atoms' spin on one Cu and two P, it has 4 P at 2.27 to 2.34 Å, where Ga had 4 P at 2.36 Å. At a charge of −1 the defect has the localised hole. 52% of its orbital is on one Cu, with 20% in all on three P nearby. The Cu's 4 bonds to P, of 2.28 Å, lengthen by 0.03 Å.", "These energies put the crystal 3 meV per atom above its competing phases of other formulas, which is within the functional's error, so it is taken as level with them, which narrows the chemical potentials' range or fixes them.", "The following capture's numbers are only for information, and aren't settled, since the carrier is loosely trapped, and in an earlier test in GaN such a one's emission came out 0.8 eV too low, or 23% of its gap. At a charge of −1 the defect can capture an electron from the conduction-band bottom, which frees 1.14 eV. The atoms then move, by 1.7 amu^½ Å in mass-weighted distance, and give 0.16 eV to phonons, so the emission peaks at 0.97 eV. Of that relaxation, 0.05 eV is the correction for the cell's size, mostly for the ions' polarisation beyond it. The motion and its forces are only those within the cell. By the forces that set off that motion, the phonons' mean energy is 32 meV, and so the Huang–Rhys factor is 5.1. That makes the band 0.17 eV wide at half its height in the cold, and 0.23 eV at 300 K. The two states' parabolas cross 1.5 eV up, which is the classical barrier to capture without light. Any error in HSE06's gap passes into these energies.", "Where Cu has a partly filled d or f shell, its levels are less sure, since r²SCAN misplaces such a shell. The spin isn't settled, since in the first supercell, with no unpaired electrons the charge of 0 lies only about 0.10 eV higher than with two.", "These numbers aren't settled, and are only for information. Counted from the valence-band top, the runs put the level (0/−1) at 0.53 eV.", "With the Fermi level at the valence-band top, the formation energy is 5.42 eV at a charge of +4, 3.88 eV at +3 and 2.88 eV at +2. By these runs those charges are never stable, and in a larger cell the defect may not keep them.", "With the Fermi level less than 0.63 eV below the conduction-band bottom its energy is below zero, so it would form until it had pushed the Fermi level back.", "At a charge of +1, where it isn't stable, the last carriers may be the band's own, which only so small a cell holds near the defect. In GaN, two holes that spread as far over their neighbours as this one still came out about 0.2 eV too deep, or 6% of its gap, in the larger supercell.", "The chemical potentials rest on energies at 0 K in r²SCAN, by our DFT code, of the elements, the host and any competing phases, each relaxed within its symmetry and searched for lower magnetic states in small cells. Those phases were picked from lists of known and predicted crystals by earlier calculations and learned potentials' estimates, so one may have been missed. Unmeasured cells that seem to be only the host with a little of the guest weren't counted.", "The potentials depend on a compound of which our lists have no measured structure. If it isn't really so stable, the defect would usually cost less.", "Only the nearest neighbours are listed, so longer bonds may be left out."], "on HSE06": ["Our DFT code then relaxed the perfect cell and ten of the defect's structures in HSE06, on the same lattice. The perfect cell's atoms hardly moved. The valence-band top and the gap of 2.29 eV are HSE06's by our DFT code for the crystal's own cell, whose atoms were relaxed likewise, but on a k-mesh and with its symmetry kept. That hardly changed the gap.", "At each structure's end our DFT code searched for a lower electronic state, with the net spin free. The atoms were held in that search, so it can miss a state that is lower only once they have moved. For the states that count it found none more than 0.03 eV lower.", "With r²SCAN, VASP also relaxed the states that are stable or nearly so in a larger supercell, of 96 atoms whose images lie 13.4 Å apart, and corrected them likewise. That changed their energies by −0.31 eV at 0, −0.11 eV at −1 and −0.04 eV at −2. HSE06 wasn't run in that cell, and its energies at those charges are given the same changes. Any other charge takes the change of the nearest one that was repeated without a trapped carrier. Where its own hole is spread and not trapped, that state takes the change of the one without it.", "No positive state was found to be stable in the gap (though the crossing (+1/0) lies only 0.23 eV inside the valence band).", "Counting from the valence-band top, the study from r²SCAN's energies, in the same gap, has (0/−1) unsettled at 0.53 eV; (−1/−2) at 1.15 eV. That study's energy at a charge of −1 isn't plain r²SCAN's, whose self-interaction tends to spread a carrier. The trapped hole's energy is taken from its orbital, as calculated in the same structure without that carrier.", "At a charge of −2, it has 4 P at 2.29 Å, where Ga had 4 P at 2.36 Å. At a charge of −1, with one unpaired electron and 35% of the atoms' spin on one Cu, it has 4 P at 2.31 Å, where Ga had 4 P at 2.36 Å. At a charge of 0, with two unpaired electrons and 53% of the atoms' spin on one Cu and two P, it has 4 P at 2.28 to 2.35 Å, where Ga had 4 P at 2.36 Å.", "The defect's own relaxation in HSE06 gained 0.05 eV at +4, 0.02 eV at +3, 0.04 eV at +2, 0.02 eV at +1, 0.01 eV at 0, 0.00 eV at −1 and 0.01 eV at −2. With self-interaction taken out, the study in r²SCAN traps a hole 1.15 eV from the valence-band top, at a charge of −1. Methods can differ by half an eV or more on such a carrier, even on one structure.", "Of that relaxation, 0.05 eV is the correction for the cell's size, mostly for the ions' polarisation beyond it. The motion and its forces are only those within the cell. By the forces that set off that motion, the phonons' mean energy is 34 meV, and so the Huang–Rhys factor is 4.9. That makes the band 0.17 eV wide at half its height in the cold, and 0.23 eV at 300 K. The two states' parabolas cross 2.0 eV up, which is the classical barrier to capture without light. Any error in HSE06's gap passes into these energies. Stiff modes rule the phonons' mean energy, so the Huang–Rhys factor is a lower bound. This isn't the light of a transition within Cu's own d or f shells, which wasn't calculated. This hybrid's light, as it's calculated here, wasn't checked against measurement.", "Where Cu has a partly filled d or f shell, its levels are less sure, since its starting structures and spins come from semilocal functionals, and a hybrid too can misplace such a shell.", "The search can miss holes that are trapped on separate anions, and the hybrid was given a further start for them only where its notes say so, on one choice of atoms. So a state with several holes may lie lower than any here, by some tenths of an eV or more, which would move or add levels on the valence band's side.", "Only the nearest neighbours are listed, so longer bonds may be left out."], "on DD-RSH-CAM": ["Our DFT code then relaxed the perfect cell and ten of the defect's structures in DD-RSH-CAM, on the same lattice. The perfect cell's atoms moved by up to 0.01 Å, which gained 0.01 eV, and the defect's structures were given the same moves beforehand. The valence-band top and the gap of 2.38 eV are DD-RSH-CAM's by our DFT code for the crystal's own cell, whose atoms were relaxed likewise, but on a k-mesh and with its symmetry kept. That widened the gap by 0.01 eV. DD-RSH-CAM's share of exact exchange falls from 100% at short range to 11% at long range, which is the inverse of the crystal's electronic permittivity, and is half way between at 0.4 Å.", "At each structure's end our DFT code searched for a lower electronic state, with the net spin free. The atoms were held in that search, so it can miss a state that is lower only once they have moved. For the states that count it found none more than 0.03 eV lower.", "With r²SCAN, VASP also relaxed the states that are stable or nearly so in a larger supercell, of 96 atoms whose images lie 13.4 Å apart, and corrected them likewise. That changed their energies by −0.31 eV at 0, −0.11 eV at −1 and −0.04 eV at −2. DD-RSH-CAM wasn't run in that cell, and its energies at those charges are given the same changes. Any other charge takes the change of the nearest one that was repeated without a trapped carrier. Where its own hole is spread and not trapped, that state takes the change of the one without it.", "Its levels in DD-RSH-CAM aren't settled, since at a charge of 0 a carrier has a wide orbital, which in so small a cell gains up to 0.2 eV too much by exchange with itself.", "Counting from the valence-band top, the study from r²SCAN's energies, in HSE06's gap of 2.3 eV, has (0/−1) unsettled at 0.53 eV; (−1/−2) at 1.15 eV. That puts (−1/−2) 1.14 eV below HSE06's conduction-band bottom. That study's energy at a charge of −1 isn't plain r²SCAN's, whose self-interaction tends to spread a carrier. The trapped hole's energy is taken from its orbital, as calculated in the same structure without that carrier.", "These further numbers aren't settled. By DD-RSH-CAM's own states, at +4, +3, +2, +1, 0, −1 and −2, (0/−1) lies 0.27 eV above the valence-band top, and (−1/−2) lies 0.83 eV below the conduction-band bottom. The energy of so spread a hole depends on the cell. At its one k-point, the perfect crystal's highest filled level lies 0.63 eV below the valence-band top, and the hole gains up to 0.21 eV by exchange with itself."]}, "run_times": ["HSE06 single point, with a search for lower states, in our DFT code, 2 runs (48 atoms): 88 to 100 s each on 8 vCPUs (AMD EPYC, Intel Xeon).", "HSE06 relaxation, with a search for lower states, in our DFT code, 11 runs (48 atoms): 129 to 2,886 s each on 8 vCPUs (AMD EPYC, Intel Xeon).", "HSE06 band edges of the host in our DFT code, 2 runs (8 atoms): 13 s each on 16 vCPUs (AMD EPYC).", "HSE06 relaxation of the host's own cell in our DFT code (8 atoms): 9 s on 8 vCPUs (AMD EPYC).", "DD-RSH-CAM single point, with a search for lower states, in our DFT code (48 atoms): 170 s on 8 vCPUs (Intel Xeon).", "DD-RSH-CAM relaxation, with a search for lower states, in our DFT code, 11 runs (48 atoms): 154 to 6,724 s each on 8 vCPUs (AMD EPYC, Intel Xeon).", "DD-RSH-CAM band edges of the host in our DFT code, 2 runs (8 atoms): 11 s each on 16 vCPUs (AMD EPYC).", "DD-RSH-CAM relaxation of the host's own cell in our DFT code (8 atoms): 35 s on 8 vCPUs (Intel Xeon).", "HSE06 single point of a reference in our DFT code, 2 runs (1 to 4 atoms): 14 to 24 s each on 8 vCPUs (AMD EPYC).", "r²SCAN single point, with a search for lower states, in our DFT code, 4 runs (48 atoms): 26 to 92 s each on 8 vCPUs (AMD EPYC).", "r²SCAN single point of a reference in our DFT code, 2 runs (1 to 4 atoms): 4 s each on 8 vCPUs (AMD EPYC)."]}